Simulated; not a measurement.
{"formula": "Co2Si", "space_group": "Pnma", "property": "relaxed structure and ground state", "method": {"name": "vdW-DF2", "program": "VASP 6.6.1", "in_general": "The crystal is relaxed with density functional theory in VASP, a plane-wave PAW code, using vdW-DF2, a nonlocal van der Waals functional, with spin. DFT starts from a learned potential's guess (PET-MAD or PET-OMat) where that lies near the starting structure, and from the starting structure too where the guess goes far. A few collinear magnetic orders are tried wherever a moment survives, and the relaxation keeps the starting symmetry unless such an order lowers it. All this is at 0 K, for perfectly ordered crystals, without zero-point energy, spin–orbit coupling or a Hubbard U. VASP gives the energies, forces and stresses, and our own optimiser moves the atoms and the cell, with the stress corrected for the finite cutoff.", "caveats": ["This functional's exchange is a GGA's, which makes a magnetic insulator's gap far too narrow, or closes it. In our test rev-vdW-DF2 gave NiCl₂ 1.0 eV, where HSE06 gave 4.2."]}, "notes": ["This functional's exchange is a GGA's, which makes a magnetic insulator's gap far too narrow, or closes it. In our test rev-vdW-DF2 gave NiCl₂ 1.0 eV, where HSE06 gave 4.2."], "structure": {"cell": {"a": 5.075, "b": 3.774, "c": 7.141}, "sites": [["Co", "4c", 0.0327, 0.25, 0.212], ["Co", "4c", 0.1701, 0.25, 0.5645], ["Si", "4c", 0.2136, 0.25, 0.8926]], "relaxed_in": "vdW-DF2", "starting_structure": "a measured one from the Crystallography Open Database", "before_relaxation": {"space_group": "Pnma", "cell": {"a": 4.918, "b": 3.738, "c": 7.109}, "sites": [["Co", "4c", 0.038, 0.25, 0.218], ["Co", "4c", 0.174, 0.25, 0.562], ["Si", "4c", 0.202, 0.25, 0.889]]}}, "values": {"volume_Å3_per_atom": 11.4, "density_g_per_cm3": 7.09, "formation_energy_eV_per_atom": -0.186, "band_gap_eV": 0.0, "magnetic_order": "ferromagnetic", "net_spin_moment_μB_per_formula_unit": 0.82, "largest_atomic_spin_moment_μB": 0.6}, "measured": ["Measured at an unlisted temperature: a = 4.918 Å, b = 3.738 Å and c = 7.109 Å (Wyckoff, Crystal Structures, volume 1, 1963; COD 9009209). The relaxed volume is 4.7% larger. In the measured cell, the relaxed fractional coordinates put every atom within 0.07 Å of its measured place."], "notes_on_the_results": {"notes": ["Relaxed Co₂Si: space group Pnma, 12 atoms in the primitive cell, 11.40 Å³ per atom, 7.09 g/cm³", "Neighbours: Co1 has 5 Si (2 at 2.38, 1 at 2.46 and 2 at 2.62 Å) and 8 Co at 2.59 to 2.70 Å. Co2 has 5 Si (4 at 2.33 to 2.35 and 1 at 2.78 Å) and 8 Co at 2.61 to 2.72 Å. Si has 10 Co at 2.33 to 2.78 Å. The shortest Si–Si distance is 3.25 Å.", "Formation energy: −0.186 eV per atom, from ferromagnetic hcp Co (space group P6_3/mmc) and Si (space group Fd-3m).", "Magnetism: undecided, since the lowest states are too close to rank with confidence. One has opposed spins and no net moment, and the results here are for another, which is ferromagnetic, with a net moment of 0.82 μB per formula unit (μ₀M = 0.280 T). The moments within atomic spheres, whose radii are about 0.4 of each atom's shortest bond and so grow with it, are Co1 0.60, Co2 0.32 μB. DFT often gives a metal weak moments that the real one lacks, so these may not be real.", "This is the lowest state found from 17 collinear starts. On the structure relaxed from parallel spins, rougher runs with fewer k-points give the states these energies in meV per Co, by the share of pairs that are opposed: parallel, 0; half of Co1–Co2 at 2.64 Å and half of Co1–Co1 at 3.58 Å (0.2 to 0.5 μB on Co), +5.8; half of Co1–Co1 at 3.58 Å (0.4 μB on only half of the Co), +6.6. With each relaxed and with the full k-points, the best other state lies 4.7 meV per Co higher. The list leaves out further states, from +8.3 up.", "Band gap (vdW-DF2): none, so it is a metal. The density of states at the Fermi level, averaged over about 0.1 eV, is 0.98 per eV per atom. Its spin polarisation is 22%, in favour of the minority spin."]}, "run_times": {"this_calculation": ["VASP, vdW-DF2 single point, 13 runs (12 atoms): from 71 s (180 k-points, light settings) to 7.7 min (400 k-points, spin-polarised) on 16 vCPUs (AMD EPYC), summing to 49 min.", "VASP, vdW-DF2 single point, 9 runs (24 atoms, spin-polarised): from 6.4 min (90 k-points, light settings) to 19 min (200 k-points) on 32 vCPUs (AMD EPYC), summing to 88 min.", "The learned potential PET-OMat, finite-difference Hessian to precondition DFT's relaxation, 2 runs: 10 s (12 atoms) and 12 s (24 atoms) on 4 vCPUs (AMD EPYC).", "VASP, vdW-DF2 relaxation (12 atoms, 140 k-points, spin-polarised, 5 steps): 15 min on 16 vCPUs (AMD EPYC).", "VASP, vdW-DF2 relaxation (24 atoms, 72 k-points, spin-polarised, 3 steps): 23 min on 32 vCPUs (AMD EPYC).", "VASP, vdW-DF2 single point with band energies (12 atoms, 400 k-points, bands at 170 k-points, spin-polarised): 13 min on 16 vCPUs (AMD EPYC).", "Together these used 80 vCPU-hours."]}}